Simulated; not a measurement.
{"formula": "Mn2InC", "space_group": "P6_3/mmc", "property": "magnetic ground state among collinear orders", "method": {"name": "r²SCAN", "program": "dft", "known_error": "On metals of V to Ni other than oxides and halides in our tests, it told rightly whether a magnet has a net moment or is an antiferromagnet in 82 of 96, made strong magnets' net moments 14% too large on average, and gave moments to 13 of 22 that have no magnetic order. Its competing phases and elements may have used any of our builds. Put on one zero, their energies agreed within 0.13 meV per atom in nine of ten, but about one magnetic run in fifty ended in another state."}, "notes": ["The moments are spins alone, and a site's is that within a sphere whose radius is about 0.4 of its atom's shortest bond.", "Plain r²SCAN's moments in the antiferromagnetic metals that we tested were about right where the measured ones are large, but 1 to 2 μB too high where those are about 2 μB or less. Plain r²SCAN also gives moments, small or large, to many metals that have no magnetic order."], "caution": "Some of these results are doubtful; see the notes after them.", "values": {"magnetic_order": "antiferromagnetic", "kind_of_order_is_decided_in_this_method": true, "net_moment_μB_per_formula_unit": 0.0, "site_moments_μB": {"Mn": [2.45, -2.45], "C": [0.3, -0.3]}, "list_of_orders": [{"order": "the ground state's order (spins opposed in none of the Mn–Mn pairs at 2.64 Å and all at 4.58 Å)", "energy_meV_per_magnetic_atom": -27}, {"order": "parallel spins", "energy_meV_per_magnetic_atom": 0}, {"order": "spins opposed in half of the Mn–Mn pairs at 2.64 Å and half at 4.58 Å", "energy_meV_per_magnetic_atom": 33}, {"order": "spins opposed in all of the Mn–Mn pairs at 2.64 Å and all at 4.58 Å", "energy_meV_per_magnetic_atom": 69}]}, "structure": {"cell": {"a": 3.017, "c": 13.061}, "sites": [["Mn", "4f", "1/3", "2/3", 0.5756], ["In", "2c", "1/3", "2/3", 0.25], ["C", "2a", 0, 0, 0]], "relaxed_in": "r²SCAN", "starting_structure": "a calculated one from the Open Quantum Materials Database"}, "ground_state": {"method": "r²SCAN", "program": "dft", "energy_above_hull_meV_per_atom": 35}, "notes_on_the_results": {"notes": ["By their coarse meshes of k-points, the list's energies can be several meV off.", "Spins are parallel out to 4.00 Å, and opposed in all of the Mn–Mn pairs at 4.56 Å and in none at 5.01 Å. The spins form (001) layers 2.0 to 4.6 Å apart, two up and two down.", "This is the lowest state found from 15 collinear starts. The list's distances and energies, per Mn, are from rougher runs with fewer k-points, on the structure relaxed from parallel spins. With the two compared states relaxed and with the full k-points, this state lies 29 meV per Mn below parallel spins. The list leaves out further states, from +71 up."]}}